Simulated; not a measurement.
{"title": "Ag dissolved in TiAl₃", "series": ["Ag in intermetallic compounds, on a host atom's site", "Guests in TiAl₃, on the Al site", "Guests in TiAl₃, on the Ti site"], "method": "Plane-wave PAW DFT in our DFT code, in a neutral periodic cell of the ideal crystal, of fixed size, at 0 K, with no zero-point energy or spin–orbit coupling. The learned potential PET-MAD-S 1.6 proposed starting structures, and gives none of the values. r²SCAN relaxed them with quicker settings: a 2×2×2 k-mesh, a smearing of 0.2 eV, coarser grids, larger cores for a host's late metals, and plane waves that fade out around 390 eV. r²SCAN's energies are single points at those structures, on a 6×6×5 mesh (interpolated from a coarser one) with that cutoff at 450 eV and a search for lower electronic and magnetic states, and are extrapolated from a smearing of 0.1 eV to none. PBEsol, RPBE and optB86b-vdW gave single points on the coarse mesh, with spin only where r²SCAN has moments and with those structures stretched to each one's own lattice, and take r²SCAN's correction for the mesh.", "definitions": "A solution energy is that of putting one guest atom in the crystal, and is positive where that costs energy. The guest comes from face-centred cubic Ag. A removed host atom goes to a reservoir at either of two limits. Each is where the host meets that pure element (hexagonal close-packed Ti; face-centred cubic Al) or, if that comes first, where the other element's vacancies cost nothing. Each method has its own limits, which are named as in r²SCAN. These are outer bounds, which ignore antisites, the host's other compounds and any that the guest would form. A relaxation volume is by how much the defect would swell the crystal at a fixed shape (which the bulk modulus also assumes), from the cell's pressure. The strain energy is roughly what that swelling would take off the solution energy, and hasn't been taken off. A route's highest saddle includes the making of any vacancy, and so is its activation energy in equilibrium, along its easiest direction. Routes and sites that aren't listed aren't compared, and may be lower.", "known_errors": "These solution energies haven't been checked against measurements. In compounds, activation energies were on average 51% off the measured ones, and 9 of 10 were too high. That misses our mark for the values. In tests, a final mesh 1.6 times as dense moved 9 solution energies by 0.03 eV on average (0.9% of their size, and 0.06 eV at most). Cells of twice the size moved 15 solution energies by 0.05 eV on average (1.4% of their size, and 0.19 eV at most). VASP in our DFT code's place moved 9 solution energies by 0.01 eV on average (0.3% of their size, and 0.03 eV at most).", "doubts": ["Some of these results are doubtful; see the notes after them."], "host": {"name": "TiAl₃", "structure": "TiAl₃ type", "space_group": "I4/mmm (139)", "r²SCAN lattice constants, Å": [3.825, 3.825, 8.56], "r²SCAN bulk modulus, GPa": 115, "supercell": "108 sites, at least 11.48 Å from their images", "formation energy, eV per atom": {"r²SCAN": -0.43, "PBEsol": -0.4, "RPBE": -0.39, "optB86b-vdW": -0.4}, "r²SCAN mean Bader charges, e": {"Ti": 0.9, "Al": -0.3}, "r²SCAN chemical potentials, in eV from the pure elements'": {"Ti-rich": {"Ti": 0.0, "Al": -0.58}, "Al-rich": {"Ti": -1.74, "Al": 0.0}}}, "sites": {"on the Ti site": {"solution energy, eV": {"against pure Ti": {"r²SCAN": 2.27, "PBEsol": 1.96, "RPBE": 1.98, "optB86b-vdW": 2.0}, "Ti-rich": {"r²SCAN": 2.27, "PBEsol": 1.96, "RPBE": 1.98, "optB86b-vdW": 2.0}, "Al-rich": {"r²SCAN": 0.54, "PBEsol": 0.34, "RPBE": 0.43, "optB86b-vdW": 0.39}}, "agreement": "r²SCAN, PBEsol, RPBE and optB86b-vdW put its value against pure Ti from 1.96 to 2.27 eV, a spread of 14% of r²SCAN's value.", "in r²SCAN": {"guest's nearest atoms' distances, Å": {"Al": [2.71, 2.72, 2.72, 2.72, 2.93, 2.94, 2.94, 2.94, 2.94, 2.94, 2.94, 2.95]}, "guest's Bader charge, e": -1.08, "guest's Bader volume, Å³": 21.9, "guest's moment, μB": 0.0, "relaxation volume, Å³": 2.8, "those distances in the perfect crystal, Å": {"Al": [2.71, 2.71, 2.71, 2.71, 2.87, 2.87, 2.87, 2.87, 2.87, 2.87, 2.87, 2.87]}, "guest's distance from the site, Å": 0.01, "largest move of a host atom, Å": 0.08, "strain energy of the fixed cell, eV": 0.0, "atoms around the guest (x y z from it, Å)": "Al -1.92 -1.92 -0.01; Al 1.93 -1.92 -0.01; Al 1.92 1.93 -0.01; Al -1.92 1.93 0.00; Al 0.00 -1.97 2.17; Al 1.98 0.01 2.17; Al -1.98 0.01 2.17; Al 0.00 -1.97 -2.18; Al 0.00 1.99 2.17; Al -1.98 0.01 -2.18; Al 1.98 0.01 -2.18; Al 0.00 1.99 -2.18"}}, "on the Al site": {"solution energy, eV": {"against pure Al": {"r²SCAN": 1.16, "PBEsol": 0.89, "RPBE": 1.0, "optB86b-vdW": 0.97}, "Ti-rich": {"r²SCAN": 0.58, "PBEsol": 0.35, "RPBE": 0.48, "optB86b-vdW": 0.44}, "Al-rich": {"r²SCAN": 1.16, "PBEsol": 0.89, "RPBE": 1.0, "optB86b-vdW": 0.97}}, "agreement": "r²SCAN, PBEsol, RPBE and optB86b-vdW put its value against pure Al from 0.89 to 1.16 eV, a spread of 23% of r²SCAN's value.", "in r²SCAN": {"guest's nearest atoms' distances, Å": {"Al": [2.7, 2.7, 2.7, 2.7, 2.83, 2.83, 2.83, 2.83], "Ti": [2.92, 2.92, 2.92, 2.92]}, "guest's Bader charge, e": -1.59, "guest's Bader volume, Å³": 22.6, "guest's moment, μB": 0.0, "relaxation volume, Å³": 2.7, "those distances in the perfect crystal, Å": {"Al": [2.71, 2.71, 2.71, 2.71, 2.87, 2.87, 2.87, 2.87], "Ti": [2.87, 2.87, 2.87, 2.87]}, "guest's distance from the site, Å": 0.0, "largest move of a host atom, Å": 0.05, "strain energy of the fixed cell, eV": 0.0, "atoms around the guest (x y z from it, Å)": "Al -1.91 1.91 0.00; Al 1.91 1.91 0.00; Al 1.91 -1.91 0.00; Al -1.91 -1.91 0.00; Al 1.89 0.00 -2.10; Al 0.00 1.89 2.10; Al -1.89 0.00 -2.10; Al 0.00 -1.89 2.10; Ti 0.00 1.95 -2.17; Ti -1.95 0.00 2.17; Ti 0.00 -1.95 -2.17; Ti 1.95 0.00 2.17", "each Wyckoff site's energy over the lowest, with the quicker settings, eV": [["2b", 0.44], ["4d", 0.0]]}}}, "compared": {"Ti-rich": {"lowest of these sites": {"r²SCAN": "Al site", "PBEsol": "Al site", "RPBE": "Al site", "optB86b-vdW": "Al site"}, "each route's highest saddle over the guest on its lowest site, eV": {"by Al vacancies": {"r²SCAN": 2.88, "PBEsol": 2.87, "RPBE": 2.55, "optB86b-vdW": 2.68}}}, "Al-rich": {"lowest of these sites": {"r²SCAN": "Ti site", "PBEsol": "Ti site", "RPBE": "Ti site", "optB86b-vdW": "Ti site"}, "each route's highest saddle over the guest on its lowest site, eV": {"by Al vacancies": {"r²SCAN": 4.08, "PBEsol": 3.96, "RPBE": 3.63, "optB86b-vdW": 3.79}}}}, "notes_on_the_results": {"doubts": ["The route by Al vacancies has doubts, which its own record lists."]}, "run_times": ["r²SCAN relaxation of the perfect supercell, in our DFT code (108 atoms): 36 s on 16 vCPUs (AMD EPYC).", "r²SCAN single points at the full cutoff, on the fine mesh with a search for lower electronic states, and on the coarse mesh, in our DFT code, 3 runs (108 atoms): 538 to 1,271 s each on 16 vCPUs (AMD EPYC, Intel Xeon).", "single points in PBEsol, RPBE, optB86b-vdW, in our DFT code, 3 runs (108 atoms): 66 to 112 s each on 8 vCPUs (AMD EPYC).", "relaxations of a reference crystal or molecule in each functional, in our DFT code, 8 runs (2 to 4 atoms): 5 to 48 s each on 8 vCPUs (AMD EPYC).", "a search for single sites' forms with the learned potential PET-MAD-S 1.6, which only proposes structures, 2 runs (108 atoms): 171 to 324 s each on 4 vCPUs (AMD EPYC).", "r²SCAN relaxations of one site, in our DFT code, 2 runs (108 atoms): 60 to 117 s each on 8 vCPUs (AMD EPYC)."]}